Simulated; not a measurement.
{"series": "added Cl, on bare Al(111)", "what_changes": "the coverage", "about": "These values are gathered from the members' own records, and the series may have further members that aren't given here. A pair of members is compared in the methods that have both. The methods disagree on it if two put it in opposite orders, each by more than any stated margin, and it's otherwise too close to tell if one is within that margin. Signs are counted likewise. A percentage is null where the mean size is within the margin. Agreement between methods doesn't show that they're right.", "quantities": [{"quantity": "the mean energy of 1/2 Cl₂(g) → Cl(surface), in eV", "methods_and_checks": ["r²SCAN+rVV10, on the lowest structures that a search on learned potentials and DFT's relaxations found. A mean or a change counts from the starting surface. RPBE and rev-vdW-DF2 are single points on the r²SCAN+rVV10 structures and lattice, and of those only rev-vdW-DF2 has dispersion. The cell keeps the untreated lattice, so a modified layer can be strained. Energies have no zero-point, thermal or spin–orbit terms, and none is a barrier. Against measurements, r²SCAN+rVV10 overbound atoms on metals by a mean 12% of their bonds (28% for halogens), where RPBE erred by 5%, and its shifts of levels were off by 38%. Both missed our marks."], "members": [{"member": "1.2 per nm², or 1/12 for each (1×1) cell of the unreconstructed face", "note": "The added atoms lie on the surface, and break none of its back bonds.", "r²SCAN+rVV10": -2.23, "RPBE": -1.87, "rev-vdW-DF2": -2.14}, {"member": "3.6 per nm², or 1/4 for each (1×1) cell of the unreconstructed face", "note": "Back bonds broken in the cell: 7. Added atoms that lie beneath a neighbour: 0. Atoms other than H, N, O, S and halogens that lie over 1.2 Å from the starting places that they best match: 1 Al (up to 2.4 Å; 1 lifted by over 1.5 Å, and at most 2.0).", "r²SCAN+rVV10": -2.19, "RPBE": -1.79, "rev-vdW-DF2": -2.1}, {"member": "4.8 per nm², or 1/3 for each (1×1) cell of the unreconstructed face", "note": "Back bonds broken in the cell: 9. Added atoms that lie beneath a neighbour: 3. Atoms other than H, N, O, S and halogens that lie over 1.2 Å from the starting places that they best match: 1 Al (up to 5.5 Å; 1 lifted by over 1.5 Å, and at most 3.6).", "r²SCAN+rVV10": -2.27, "RPBE": -1.89, "rev-vdW-DF2": -2.17}, {"member": "7.3 per nm², or 1/2 for each (1×1) cell of the unreconstructed face", "note": "Back bonds broken in the cell: 9. Added atoms that lie beneath a neighbour: 3. Atoms other than H, N, O, S and halogens that lie over 1.2 Å from the starting places that they best match: 1 Al (up to 5.6 Å; 1 lifted by over 1.5 Å, and at most 3.6).", "r²SCAN+rVV10": -2.35, "RPBE": -1.89, "rev-vdW-DF2": -2.21}, {"member": "10.9 per nm², or 3/4 for each (1×1) cell of the unreconstructed face", "note": "Back bonds broken in the cell: 17. Added atoms that lie beneath a neighbour: 4. Atoms other than H, N, O, S and halogens that lie over 1.2 Å from the starting places that they best match: 2 Al (up to 5.1 Å; 2 lifted by over 1.5 Å, and at most 3.6).", "r²SCAN+rVV10": -2.34, "RPBE": -1.88, "rev-vdW-DF2": -2.2}, {"member": "14.5 per nm², or 1 for each (1×1) cell of the unreconstructed face", "note": "Back bonds broken in the cell: 25. Added atoms that lie beneath a neighbour: 6. Atoms other than H, N, O, S and halogens that lie over 1.2 Å from the starting places that they best match: 3 Al (up to 5.0 Å; 3 lifted by over 1.5 Å, and at most 4.5).", "r²SCAN+rVV10": -2.32, "RPBE": -1.85, "rev-vdW-DF2": -2.18}], "agreement": {"margin": 0.03, "all methods": {"on_each_member's_sign": {"agree": 6, "disagree": 0}, "on_each_pair's_order": {"agree": 5, "disagree": 1, "too_close_to_tell": 9}}, "RPBE against r²SCAN+rVV10": {"on_each_member's_sign": {"agree": 6, "disagree": 0}, "on_each_pair's_order": {"agree": 5, "disagree": 1, "too_close_to_tell": 9}, "mean_difference": 0.422, "mean_absolute_difference_as_percent_of_the_mean_size": 18.5, "mean_absolute_difference_in_changes_between_members_as_percent_of_their_mean_size": 72.0}, "rev-vdW-DF2 against r²SCAN+rVV10": {"on_each_member's_sign": {"agree": 6, "disagree": 0}, "on_each_pair's_order": {"agree": 9, "disagree": 0, "too_close_to_tell": 6}, "mean_difference": 0.117, "mean_absolute_difference_as_percent_of_the_mean_size": 5.1, "mean_absolute_difference_in_changes_between_members_as_percent_of_their_mean_size": 37.3}}}, {"quantity": "the change of the work function, in eV", "methods_and_checks": [{"for": ["1.2 per nm², or 1/12 for each (1×1) cell of the unreconstructed face"], "about": "r²SCAN+rVV10, on the lowest structures that a search on learned potentials and DFT's relaxations found. A mean or a change counts from the starting surface. RPBE and rev-vdW-DF2 are single points on the r²SCAN+rVV10 structures and lattice, and of those only rev-vdW-DF2 has dispersion. The cell keeps the untreated lattice, so a modified layer can be strained. Energies have no zero-point, thermal or spin–orbit terms, and none is a barrier. Against measurements, r²SCAN+rVV10 overbound atoms on metals by a mean 12% of their bonds (28% for halogens), where RPBE erred by 5%, and its shifts of levels were off by 38%. Both missed our marks."}, {"for": ["3.6 per nm², or 1/4 for each (1×1) cell of the unreconstructed face", "4.8 per nm², or 1/3 for each (1×1) cell of the unreconstructed face", "7.3 per nm², or 1/2 for each (1×1) cell of the unreconstructed face", "10.9 per nm², or 3/4 for each (1×1) cell of the unreconstructed face", "14.5 per nm², or 1 for each (1×1) cell of the unreconstructed face"], "about": "r²SCAN+rVV10, on the lowest structures that a search on learned potentials and DFT's relaxations found. A mean or a change counts from the starting surface. RPBE and rev-vdW-DF2 are single points on the r²SCAN+rVV10 structures and lattice, and of those only rev-vdW-DF2 has dispersion. The cell keeps the untreated lattice, so a modified layer can be strained. Energies have no zero-point, thermal or spin–orbit terms, and none is a barrier. Against measurements, r²SCAN+rVV10 overbound atoms on metals by a mean 12% of their bonds (28% for halogens), where RPBE erred by 5%, and its shifts of levels were off by 38%. Both missed our marks. A rebuilt layer's shift of levels depends on the structure that its search ended in, which all the methods share. In 76 such layers a second search moved it by a mean 22% (0.24 eV) in r²SCAN+rVV10, and by up to 2 eV, with a change of sign. It moved 78 plain overlayers' shifts by a mean 4%, and seven of those by 0.05 to 0.5 eV."}], "members": [{"member": "1.2 per nm², or 1/12 for each (1×1) cell of the unreconstructed face", "r²SCAN+rVV10": 0.63, "RPBE": 0.63, "rev-vdW-DF2": 0.62}, {"member": "3.6 per nm², or 1/4 for each (1×1) cell of the unreconstructed face", "r²SCAN+rVV10": 0.82, "RPBE": 0.84, "rev-vdW-DF2": 0.85}, {"member": "4.8 per nm², or 1/3 for each (1×1) cell of the unreconstructed face", "r²SCAN+rVV10": 1.0, "RPBE": 1.03, "rev-vdW-DF2": 1.03}, {"member": "7.3 per nm², or 1/2 for each (1×1) cell of the unreconstructed face", "r²SCAN+rVV10": 1.1, "RPBE": 1.13, "rev-vdW-DF2": 1.14}, {"member": "10.9 per nm², or 3/4 for each (1×1) cell of the unreconstructed face", "r²SCAN+rVV10": 1.53, "RPBE": 1.56, "rev-vdW-DF2": 1.55}, {"member": "14.5 per nm², or 1 for each (1×1) cell of the unreconstructed face", "r²SCAN+rVV10": 1.55, "RPBE": 1.57, "rev-vdW-DF2": 1.57}], "agreement": {"margin": 0.03, "all methods": {"on_each_member's_sign": {"agree": 6, "disagree": 0}, "on_each_pair's_order": {"agree": 14, "disagree": 0, "too_close_to_tell": 1}}, "RPBE against r²SCAN+rVV10": {"on_each_member's_sign": {"agree": 6, "disagree": 0}, "on_each_pair's_order": {"agree": 14, "disagree": 0, "too_close_to_tell": 1}, "mean_difference": 0.0217, "mean_absolute_difference_as_percent_of_the_mean_size": 2.0, "mean_absolute_difference_in_changes_between_members_as_percent_of_their_mean_size": 2.8}, "rev-vdW-DF2 against r²SCAN+rVV10": {"on_each_member's_sign": {"agree": 6, "disagree": 0}, "on_each_pair's_order": {"agree": 14, "disagree": 0, "too_close_to_tell": 1}, "mean_difference": 0.0217, "mean_absolute_difference_as_percent_of_the_mean_size": 2.3, "mean_absolute_difference_in_changes_between_members_as_percent_of_their_mean_size": 4.2}}}, {"quantity": "the energy to take off AlCl(g), in eV", "methods_and_checks": ["r²SCAN+rVV10. Each value is one local removal from the lowest structure that a search found, with ligands from within 5 Å. What stays behind was only relaxed, so a value is an upper bound, and can jump by several eV between members with the atom that was within reach and how well its hole heals. All the methods share those structures, so their agreement doesn't make such a jump a trend in etching. None has been checked against a measurement. RPBE and rev-vdW-DF2 are single points on the r²SCAN+rVV10 structures and lattice, and of those only rev-vdW-DF2 has dispersion. The cell keeps the untreated lattice, so a modified layer can be strained. Energies have no zero-point, thermal or spin–orbit terms, and none is a barrier."], "members": [{"member": "1.2 per nm², or 1/12 for each (1×1) cell of the unreconstructed face", "note": "Bonds cut: 9 Al–Al and 1 Al–Cl. It had none of its 1 ligand, and took 1 from other atoms.", "r²SCAN+rVV10": 2.7, "RPBE": 1.88, "rev-vdW-DF2": 2.16}, {"member": "3.6 per nm², or 1/4 for each (1×1) cell of the unreconstructed face", "note": "Bonds cut: 2 Al–Al and 2 Al–Cl. It had 1 of its 1 ligand already.", "r²SCAN+rVV10": 2.06, "RPBE": 1.47, "rev-vdW-DF2": 1.75}, {"member": "4.8 per nm², or 1/3 for each (1×1) cell of the unreconstructed face", "note": "Bonds cut: 3 Al–Cl. It had 1 of its 1 ligand already. With the rest in its lowest known form it would be 2.13 eV in r²SCAN+rVV10.", "r²SCAN+rVV10": 2.65, "RPBE": 1.99, "rev-vdW-DF2": 2.21}, {"member": "7.3 per nm², or 1/2 for each (1×1) cell of the unreconstructed face", "note": "Bonds cut: 8 Al–Al and 1 Al–Cl. It had 1 of its 1 ligand already.", "r²SCAN+rVV10": 2.56, "RPBE": 1.48, "rev-vdW-DF2": 2.01}, {"member": "10.9 per nm², or 3/4 for each (1×1) cell of the unreconstructed face", "note": "Bonds cut: 7 Al–Al and 1 Al–Cl. It had 1 of its 1 ligand already.", "r²SCAN+rVV10": 2.43, "RPBE": 1.34, "rev-vdW-DF2": 2.0}, {"member": "14.5 per nm², or 1 for each (1×1) cell of the unreconstructed face", "note": "Bonds cut: 3 Al–Cl. It had 1 of its 1 ligand already.", "r²SCAN+rVV10": 2.6, "RPBE": 1.87, "rev-vdW-DF2": 2.24}], "agreement": {"margin": 0.03, "all methods": {"on_each_member's_sign": {"agree": 6, "disagree": 0}, "on_each_pair's_order": {"agree": 9, "disagree": 3, "too_close_to_tell": 3}}, "RPBE against r²SCAN+rVV10": {"on_each_member's_sign": {"agree": 6, "disagree": 0}, "on_each_pair's_order": {"agree": 11, "disagree": 2, "too_close_to_tell": 2}, "mean_difference": -0.828, "mean_absolute_difference_as_percent_of_the_mean_size": 33.1, "mean_absolute_difference_in_changes_between_members_as_percent_of_their_mean_size": 98.7}, "rev-vdW-DF2 against r²SCAN+rVV10": {"on_each_member's_sign": {"agree": 6, "disagree": 0}, "on_each_pair's_order": {"agree": 11, "disagree": 2, "too_close_to_tell": 2}, "mean_difference": -0.438, "mean_absolute_difference_as_percent_of_the_mean_size": 17.5, "mean_absolute_difference_in_changes_between_members_as_percent_of_their_mean_size": 44.9}}}, {"quantity": "the energy to take off AlCl₃(g), in eV", "methods_and_checks": ["r²SCAN+rVV10. Each value is one local removal from the lowest structure that a search found, with ligands from within 5 Å. What stays behind was only relaxed, so a value is an upper bound, and can jump by several eV between members with the atom that was within reach and how well its hole heals. All the methods share those structures, so their agreement doesn't make such a jump a trend in etching. None has been checked against a measurement. RPBE and rev-vdW-DF2 are single points on the r²SCAN+rVV10 structures and lattice, and of those only rev-vdW-DF2 has dispersion. The cell keeps the untreated lattice, so a modified layer can be strained. Energies have no zero-point, thermal or spin–orbit terms, and none is a barrier."], "members": [{"member": "3.6 per nm², or 1/4 for each (1×1) cell of the unreconstructed face", "note": "Bonds cut: 9 Al–Al and 5 Al–Cl. It had none of its 3 ligands, and took 3 from other atoms.", "r²SCAN+rVV10": 1.24, "RPBE": 0.35, "rev-vdW-DF2": 1.2}, {"member": "4.8 per nm², or 1/3 for each (1×1) cell of the unreconstructed face", "note": "Bonds cut: 1 Al–Cl. It had 3 of its 3 ligands already.", "r²SCAN+rVV10": 1.23, "RPBE": 0.53, "rev-vdW-DF2": 1.26}, {"member": "7.3 per nm², or 1/2 for each (1×1) cell of the unreconstructed face", "note": "Bonds cut: 1 Al–Cl. It had 3 of its 3 ligands already.", "r²SCAN+rVV10": 1.35, "RPBE": 0.57, "rev-vdW-DF2": 1.38}, {"member": "10.9 per nm², or 3/4 for each (1×1) cell of the unreconstructed face", "note": "Bonds cut: 2 Al–Cl. It had 3 of its 3 ligands already.", "r²SCAN+rVV10": 1.26, "RPBE": 0.17, "rev-vdW-DF2": 1.25}, {"member": "14.5 per nm², or 1 for each (1×1) cell of the unreconstructed face", "note": "Bonds cut: 3 Al–Cl. It had 3 of its 3 ligands, but by the net change it left 1 of those behind, and took 1 from other atoms.", "r²SCAN+rVV10": 0.95, "RPBE": -0.15, "rev-vdW-DF2": 0.89}], "agreement": {"margin": 0.03, "all methods": {"on_each_member's_sign": {"agree": 4, "disagree": 1}, "on_each_pair's_order": {"agree": 7, "disagree": 1, "too_close_to_tell": 2}}, "RPBE against r²SCAN+rVV10": {"on_each_member's_sign": {"agree": 4, "disagree": 1}, "on_each_pair's_order": {"agree": 7, "disagree": 0, "too_close_to_tell": 3}, "mean_difference": -0.912, "mean_absolute_difference_as_percent_of_the_mean_size": 75.6, "mean_absolute_difference_in_changes_between_members_as_percent_of_their_mean_size": 133.7}, "rev-vdW-DF2 against r²SCAN+rVV10": {"on_each_member's_sign": {"agree": 5, "disagree": 0}, "on_each_pair's_order": {"agree": 7, "disagree": 0, "too_close_to_tell": 3}, "mean_difference": -0.01, "mean_absolute_difference_as_percent_of_the_mean_size": 2.8, "mean_absolute_difference_in_changes_between_members_as_percent_of_their_mean_size": 30.1}}}]}